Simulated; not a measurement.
{"formula": "Tl5CrSe4", "space_group": "C2/m", "property": "band gap", "method": {"name": "HSE06, without phonons or spin–orbit coupling", "program": "dft", "known_error": "In our tests on 44 magnetic insulators of 3d metals, HSE06 missed the measured gap, mostly an edge of absorption, by 0.7 eV on average, and was usually too wide."}, "notes": ["Whether the gap is direct is judged in the zone of the magnetic cell, which is twice as large as the crystal's primitive cell and folds its bands.", "Spin–orbit coupling, which is left out, may narrow or close this gap.", "In our tests on 202 insulators with thallium, it took 0.15 eV off the gap in the median, and up to 1.0.", "HSE06 can open a false gap in a magnetic chalcogenide, pnictide or intermetallic compound of V, Cr, Fe, Co or Ni that is really a metal, or make a real gap far too wide: in one of our tests three times the measured one.", "HSE06 with spin–orbit coupling isn't set up here for magnets.", "The remaining notes are on the crystal's structure and ground state.", "r²SCAN+rVV10 can give a metal moments that are too large, or that the real one lacks, and can choose the wrong order."], "caution": "The crystal's structure or ground state is in some doubt; see the notes after the results.", "structure": {"cell": {"a": 17.855, "b": 4.014, "c": 8.143, "beta": 108.21}, "sites": [["Tl", "2a", 0, 0, 0], ["Tl", "4i", 0.3067, 0, 0.1782], ["Tl", "4i", 0.3426, 0, 0.7229], ["Cr", "2c", 0, 0, 0.5], ["Se", "4i", 0.1491, 0, 0.5318], ["Se", "4i", 0.4786, 0, 0.2829]], "relaxed_in": "r²SCAN+rVV10", "starting_structure": "a calculated one from the Alexandria database"}, "values": {"band_gap_eV": 0.14, "gap_type": "indirect", "least_direct_gap_eV": 0.79, "band_gap_with_spin_orbit_eV": null}, "ground_state": {"method": "r²SCAN+rVV10", "program": "dft", "energy_above_hull_meV_per_atom": 57, "band_gap_eV": 0.0, "band_gap_with_spin_orbit_eV": 0.0, "magnetic_order": "antiferromagnetic"}, "notes_on_the_results": {"notes": ["The remaining notes are on the crystal's structure and ground state.", "The ground state's bands, in r²SCAN+rVV10, touch or overlap only slightly, and that functional can close a real gap.", "Spin–orbit coupling takes the ground state's density of states at the Fermi level from 0.02 to 0.05 per eV per atom."]}, "run_times": {"this_property": ["HSE06 single point with band energies, 3 runs (20 atoms, 36 k-points, spin-polarised): from 86 s to 2.2 min (both of those: bands at 4 k-points) on 32 vCPUs (Intel Xeon), summing to 5.6 min.", "PBEsol+U single point, 6 runs (20 atoms, 12 k-points, spin-polarised): 20 to 38 s each on 4 vCPUs (Intel Xeon), summing to 2.8 min.", "PBEsol+U search for the lowest filling of the orbitals (20 atoms, 12 k-points, spin-polarised, light settings): 3.5 min on 4 vCPUs (Intel Xeon).", "Together these used 3.4 vCPU-hours."]}}